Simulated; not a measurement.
{"material": "amorphous Zn₀.₈Si₀.₂O₀.₇₃N₀.₃₁ on GaN", "family": "amorphous insulators on GaN and silicon carbide", "design": {"channel": "GaN", "host": "Zn", "guest": "Si", "share": 0.2, "nitrogen": 0.3}, "what": "one periodic stack of amorphous Zn₀.₈Si₀.₂O₀.₇₃N₀.₃₁ and GaN(0001), with two interfaces", "formula": "Ga120Zn60H18N146O60Si15", "method": "Quenched from the melt with the learned potential PET-MAD, and partly relaxed in r²SCAN with the channel's inner planes held. The barriers use this stack's line-up, HSE06 edges for the channel, and dielectric-dependent PBE0 edges for the vibrating glass. The channel is two mirrored halves, whose backs are capped with hydrogen and face each other across a gap.", "check_against_measurements": {"summary": "Barriers for holes were compared with 18 photoemission values from three groups, mostly of simple oxides on GaN. A change of insulator within one group's values was 0.63 eV off, against 1.03 eV for predicting no change, but among the metal oxides alone it was hardly better than predicting no change. Barriers for electrons failed the same check (1.6 eV off, no better than no change), and oxynitrides, the interface's own dipole and the other properties are unchecked.", "properties": {"barrier for holes": {"bar": "missed, with an error in a change of 0.63 eV, where 0.5 was allowed and predicting no change gives 1.03", "least_change_taken_as_resolved": "0.65 eV"}}, "failed": {"barrier for electrons": "an error in a change of 1.63 eV, against a bar of 0.50 and 1.60 for predicting no change"}}, "known_limit": "Against 12 measured cases on GaN and SiC, ten of this method's conduction edges were within about 0.8 eV, as often high as low. MgO's was about 3 eV too low, and that of an oxide of Al and Ti 1.5 eV too high. So a change in the barrier for electrons between insulators was no better than predicting none.", "caveats": ["By our own rule, a cell is partly crystallised if its cations' strongest Bragg peak is over half a perfect crystal's. Glassy ones have 0.15 to 0.4 of it, and some lie between.", "The hybrid's gaps of these glasses can miss those of real films by about 2 eV either way. Silica's is 9.9 eV against a measured 8.9 (Afanas'ev and Stesmans, 2000), and MgO's barriers on GaN are 2.3 eV for holes and 0.1 for electrons, against a measured 1.2 and 2.8 (Supardan and colleagues, 2019)."], "against_photoemission": "This very pair wasn't compared. In the check's ZnO on GaN, the barrier for holes is 0.71 eV below one group's measured value. Nitrogen moves the valence edge, and this design may miss by another amount.", "quench_ps": 14.4, "partly_crystallised": false, "strongest_bragg_peak_of_the_cations": 0.179, "barriers_ev": {"electrons": -0.37, "holes": 0.555}, "r2scan_gap_at_one_k_point_ev": 0.307, "largest_force_left_ev_angstrom": 0.084, "structure_from_learned_potential": {"lattice_angstrom": [[9.567, 5.524, 0.0], [-9.567, 5.524, 0.0], [0.0, 0.0, 50.739]], "sites_fractional": [["Ga", 0.9897, 0.4939, 0.5526], ["Ga", 0.1656, 0.833, 0.554], ["Ga", 0.9955, 0.9998, 0.5513], ["Ga", 0.1662, 0.3336, 0.5531], ["Ga", 0.3353, 0.6715, 0.5521], ["Ga", 0.3202, 0.1605, 0.5528], ["Ga", 0.4988, 0.5062, 0.5515], ["Ga", 0.6652, 0.8369, 0.553], ["Ga", 0.5046, 0.0073, 0.5552], ["Ga", 0.6623, 0.3445, 0.5548], ["Ga", 0.8374, 0.6727, 0.5529], ["Ga", 0.8321, 0.1687, 0.5516], ["N", 0.1608, 0.6621, 0.5413], ["N", 0.3339, 0.999, 0.5404], ["N", 0.1594, 0.1663, 0.5391], ["N", 0.3327, 0.5026, 0.5398], ["N", 0.5017, 0.8406, 0.54], ["N", 0.4933, 0.3346, 0.5412], ["N", 0.6683, 0.6704, 0.5407], ["N", 0.8293, 0.0001, 0.5392], ["N", 0.6676, 0.1783, 0.5418], ["N", 0.8276, 0.5022, 0.5403], ["N", 0.002, 0.8364, 0.54], ["N", 0.9995, 0.3335, 0.5399], ["Ga", 0.1658, 0.6662, 0.5023], ["Ga", 0.3337, 0.9994, 0.5023], ["Ga", 0.166, 0.1667, 0.5013], ["Ga", 0.3329, 0.5001, 0.5015], ["Ga", 0.5006, 0.8351, 0.5019], ["Ga", 0.4992, 0.333, 0.5021], ["Ga", 0.6674, 0.6677, 0.5018], ["Ga", 0.8327, 0.9996, 0.5013], ["Ga", 0.666, 0.168, 0.5025], ["Ga", 0.8321, 0.4997, 0.5018], ["Ga", 0.001, 0.8338, 0.5017], ["Ga", 0.0004, 0.3333, 0.5017], ["N", 0.0, 0.5, 0.4892], ["N", 0.1667, 0.8333, 0.4892], ["N", 0.0, 0.0, 0.4892], ["N", 0.1667, 0.3333, 0.4892], ["N", 0.3333, 0.6667, 0.4892], ["N", 0.3333, 0.1667, 0.4892], ["N", 0.5, 0.5, 0.4892], ["N", 0.6667, 0.8333, 0.4892], ["N", 0.5, 0.0, 0.4892], ["N", 0.6667, 0.3333, 0.4892], ["N", 0.8333, 0.6667, 0.4892], ["N", 0.8333, 0.1667, 0.4892], ["Ga", 0.0, 0.5, 0.4506], ["Ga", 0.1667, 0.8333, 0.4506], ["Ga", 0.0, 0.0, 0.4506], ["Ga", 0.1667, 0.3333, 0.4506], ["Ga", 0.3333, 0.6667, 0.4506], ["Ga", 0.3333, 0.1667, 0.4506], ["Ga", 0.5, 0.5, 0.4506], ["Ga", 0.6667, 0.8333, 0.4506], ["Ga", 0.5, 0.0, 0.4506], ["Ga", 0.6667, 0.3333, 0.4506], ["Ga", 0.8333, 0.6667, 0.4506], ["Ga", 0.8333, 0.1667, 0.4506], ["N", 0.1667, 0.6667, 0.438], ["N", 0.3333, 1.0, 0.438], ["N", 0.1667, 0.1667, 0.438], ["N", 0.3333, 0.5, 0.438], ["N", 0.5, 0.8333, 0.438], ["N", 0.5, 0.3333, 0.438], ["N", 0.6667, 0.6667, 0.438], ["N", 0.8333, 1.0, 0.438], ["N", 0.6667, 0.1667, 0.438], ["N", 0.8333, 0.5, 0.438], ["N", 0.0, 0.8333, 0.438], ["N", 1.0, 0.3333, 0.438], ["Ga", 0.1667, 0.6667, 0.3994], ["Ga", 0.3333, 1.0, 0.3994], ["Ga", 0.1667, 0.1667, 0.3994], ["Ga", 0.3333, 0.5, 0.3994], ["Ga", 0.5, 0.8333, 0.3994], ["Ga", 0.5, 0.3333, 0.3994], ["Ga", 0.6667, 0.6667, 0.3994], ["Ga", 0.8333, 1.0, 0.3994], ["Ga", 0.6667, 0.1667, 0.3994], ["Ga", 0.8333, 0.5, 0.3994], ["Ga", 0.0, 0.8333, 0.3994], ["Ga", 1.0, 0.3333, 0.3994], ["N", 0.0, 0.5, 0.3868], ["N", 0.1667, 0.8333, 0.3868], ["N", 0.0, 0.0, 0.3868], ["N", 0.1667, 0.3333, 0.3868], ["N", 0.3333, 0.6667, 0.3868], ["N", 0.3333, 0.1667, 0.3868], ["N", 0.5, 0.5, 0.3868], ["N", 0.6667, 0.8333, 0.3868], ["N", 0.5, 0.0, 0.3868], ["N", 0.6667, 0.3333, 0.3868], ["N", 0.8333, 0.6667, 0.3868], ["N", 0.8333, 0.1667, 0.3868], ["Ga", 0.0, 0.5, 0.3482], ["Ga", 0.1667, 0.8333, 0.3482], ["Ga", 0.0, 0.0, 0.3482], ["Ga", 0.1667, 0.3333, 0.3482], ["Ga", 0.3333, 0.6667, 0.3482], ["Ga", 0.3333, 0.1667, 0.3482], ["Ga", 0.5, 0.5, 0.3482], ["Ga", 0.6667, 0.8333, 0.3482], ["Ga", 0.5, 0.0, 0.3482], ["Ga", 0.6667, 0.3333, 0.3482], ["Ga", 0.8333, 0.6667, 0.3482], ["Ga", 0.8333, 0.1667, 0.3482], ["N", 0.1667, 0.6667, 0.3356], ["N", 0.3333, 1.0, 0.3356], ["N", 0.1667, 0.1667, 0.3356], ["N", 0.3333, 0.5, 0.3356], ["N", 0.5, 0.8333, 0.3356], ["N", 0.5, 0.3333, 0.3356], ["N", 0.6667, 0.6667, 0.3356], ["N", 0.8333, 1.0, 0.3356], ["N", 0.6667, 0.1667, 0.3356], ["N", 0.8333, 0.5, 0.3356], ["N", 0.0, 0.8333, 0.3356], ["N", 1.0, 0.3333, 0.3356], ["H", 0.3333, 1.0, 0.3155], ["H", 0.1667, 0.1667, 0.3155], ["H", 0.3333, 0.5, 0.3155], ["H", 0.5, 0.8333, 0.3155], ["H", 0.6667, 0.6667, 0.3155], ["H", 0.6667, 0.1667, 0.3155], ["H", 0.8333, 0.5, 0.3155], ["H", 0.0, 0.8333, 0.3155], ["H", 1.0, 0.3333, 0.3155], ["Ga", 0.9986, 0.4968, 0.0005], ["Ga", 0.1677, 0.8322, 0.9979], ["Ga", 0.9954, 0.9959, 0.0006], ["Ga", 0.1613, 0.3284, 0.9987], ["Ga", 0.331, 0.6652, 0.0004], ["Ga", 0.3221, 0.1636, 0.0016], ["Ga", 0.4999, 0.4969, 0.998], ["Ga", 0.6579, 0.8254, 0.999], ["Ga", 0.4989, 0.9982, 0.0034], ["Ga", 0.6641, 0.3316, 0.0009], ["Ga", 0.8359, 0.6676, 0.0018], ["Ga", 0.831, 0.1659, 0.0016], ["N", 0.1639, 0.6644, 0.0123], ["N", 0.3312, 0.0004, 0.0125], ["N", 0.1594, 0.1648, 0.0139], ["N", 0.3316, 0.4963, 0.0108], ["N", 0.4964, 0.8295, 0.0139], ["N", 0.4947, 0.3295, 0.0121], ["N", 0.6634, 0.6629, 0.0122], ["N", 0.8254, 0.9946, 0.0122], ["N", 0.6652, 0.1668, 0.0134], ["N", 0.8319, 0.4961, 0.0129], ["N", 0.0033, 0.8341, 0.0134], ["N", 0.9984, 0.3316, 0.0134], ["Ga", 0.1664, 0.6669, 0.0509], ["Ga", 0.332, 0.9996, 0.0513], ["Ga", 0.1653, 0.1667, 0.0517], ["Ga", 0.3332, 0.4991, 0.0503], ["Ga", 0.5001, 0.8322, 0.0518], ["Ga", 0.4993, 0.3333, 0.051], ["Ga", 0.6659, 0.6663, 0.0509], ["Ga", 0.8322, 0.9988, 0.051], ["Ga", 0.6671, 0.1672, 0.0518], ["Ga", 0.8337, 0.4995, 0.0514], ["Ga", 0.0013, 0.834, 0.0513], ["Ga", 0.0006, 0.3334, 0.0514], ["N", 0.0, 0.5, 0.0638], ["N", 0.1667, 0.8333, 0.0638], ["N", 0.0, 0.0, 0.0638], ["N", 0.1667, 0.3333, 0.0638], ["N", 0.3333, 0.6667, 0.0638], ["N", 0.3333, 0.1667, 0.0638], ["N", 0.5, 0.5, 0.0638], ["N", 0.6667, 0.8333, 0.0638], ["N", 0.5, 0.0, 0.0638], ["N", 0.6667, 0.3333, 0.0638], ["N", 0.8333, 0.6667, 0.0638], ["N", 0.8333, 0.1667, 0.0638], ["Ga", 0.0, 0.5, 0.1024], ["Ga", 0.1667, 0.8333, 0.1024], ["Ga", 0.0, 0.0, 0.1024], ["Ga", 0.1667, 0.3333, 0.1024], ["Ga", 0.3333, 0.6667, 0.1024], ["Ga", 0.3333, 0.1667, 0.1024], ["Ga", 0.5, 0.5, 0.1024], ["Ga", 0.6667, 0.8333, 0.1024], ["Ga", 0.5, 0.0, 0.1024], ["Ga", 0.6667, 0.3333, 0.1024], ["Ga", 0.8333, 0.6667, 0.1024], ["Ga", 0.8333, 0.1667, 0.1024], ["N", 0.1667, 0.6667, 0.115], ["N", 0.3333, 1.0, 0.115], ["N", 0.1667, 0.1667, 0.115], ["N", 0.3333, 0.5, 0.115], ["N", 0.5, 0.8333, 0.115], ["N", 0.5, 0.3333, 0.115], ["N", 0.6667, 0.6667, 0.115], ["N", 0.8333, 1.0, 0.115], ["N", 0.6667, 0.1667, 0.115], ["N", 0.8333, 0.5, 0.115], ["N", 0.0, 0.8333, 0.115], ["N", 1.0, 0.3333, 0.115], ["Ga", 0.1667, 0.6667, 0.1536], ["Ga", 0.3333, 1.0, 0.1536], ["Ga", 0.1667, 0.1667, 0.1536], ["Ga", 0.3333, 0.5, 0.1536], ["Ga", 0.5, 0.8333, 0.1536], ["Ga", 0.5, 0.3333, 0.1536], ["Ga", 0.6667, 0.6667, 0.1536], ["Ga", 0.8333, 1.0, 0.1536], ["Ga", 0.6667, 0.1667, 0.1536], ["Ga", 0.8333, 0.5, 0.1536], ["Ga", 0.0, 0.8333, 0.1536], ["Ga", 1.0, 0.3333, 0.1536], ["N", 0.0, 0.5, 0.1662], ["N", 0.1667, 0.8333, 0.1662], ["N", 0.0, 0.0, 0.1662], ["N", 0.1667, 0.3333, 0.1662], ["N", 0.3333, 0.6667, 0.1662], ["N", 0.3333, 0.1667, 0.1662], ["N", 0.5, 0.5, 0.1662], ["N", 0.6667, 0.8333, 0.1662], ["N", 0.5, 0.0, 0.1662], ["N", 0.6667, 0.3333, 0.1662], ["N", 0.8333, 0.6667, 0.1662], ["N", 0.8333, 0.1667, 0.1662], ["Ga", 0.0, 0.5, 0.2047], ["Ga", 0.1667, 0.8333, 0.2047], ["Ga", 0.0, 0.0, 0.2047], ["Ga", 0.1667, 0.3333, 0.2047], ["Ga", 0.3333, 0.6667, 0.2047], ["Ga", 0.3333, 0.1667, 0.2047], ["Ga", 0.5, 0.5, 0.2047], ["Ga", 0.6667, 0.8333, 0.2047], ["Ga", 0.5, 0.0, 0.2047], ["Ga", 0.6667, 0.3333, 0.2047], ["Ga", 0.8333, 0.6667, 0.2047], ["Ga", 0.8333, 0.1667, 0.2047], ["N", 0.1667, 0.6667, 0.2174], ["N", 0.3333, 1.0, 0.2174], ["N", 0.1667, 0.1667, 0.2174], ["N", 0.3333, 0.5, 0.2174], ["N", 0.5, 0.8333, 0.2174], ["N", 0.5, 0.3333, 0.2174], ["N", 0.6667, 0.6667, 0.2174], ["N", 0.8333, 1.0, 0.2174], ["N", 0.6667, 0.1667, 0.2174], ["N", 0.8333, 0.5, 0.2174], ["N", 0.0, 0.8333, 0.2174], ["N", 1.0, 0.3333, 0.2174], ["H", 0.3333, 1.0, 0.2375], ["H", 0.1667, 0.1667, 0.2375], ["H", 0.3333, 0.5, 0.2375], ["H", 0.5, 0.8333, 0.2375], ["H", 0.6667, 0.6667, 0.2375], ["H", 0.6667, 0.1667, 0.2375], ["H", 0.8333, 0.5, 0.2375], ["H", 0.0, 0.8333, 0.2375], ["H", 1.0, 0.3333, 0.2375], ["Zn", 0.1397, 0.9702, 0.6061], ["O", 0.9596, 0.312, 0.9202], ["N", 0.8801, 0.0543, 0.6315], ["Si", 0.4782, 0.4637, 0.7453], ["Zn", 0.1647, 0.7328, 0.8019], ["Zn", 0.0698, 0.4379, 0.8158], ["O", 0.8859, 0.6749, 0.7136], ["Zn", 0.5851, 0.6462, 0.9378], ["O", 0.4536, 0.777, 0.684], ["O", 0.9604, 0.9767, 0.5883], ["O", 0.1214, 0.5085, 0.7222], ["Zn", 0.3551, 0.5929, 0.7899], ["O", 0.9836, 0.2281, 0.7445], ["Si", 0.5138, 0.7026, 0.603], ["Zn", 0.6553, 0.003, 0.7374], ["O", 0.3144, 0.3491, 0.7427], ["O", 0.1361, 0.3064, 0.8251], ["N", 0.4819, 0.6871, 0.636], ["Zn", 0.0392, 0.5544, 0.8768], ["Zn", 0.1337, 0.1293, 0.8123], ["O", 0.9139, 0.5472, 0.6309], ["N", 0.5363, 0.8595, 0.862], ["O", 0.5757, 0.3907, 0.7498], ["Si", 0.8524, 0.6993, 0.8957], ["Zn", 0.8753, 0.8641, 0.8474], ["O", 0.8632, 0.669, 0.5882], ["O", 0.0604, 0.0438, 0.8491], ["Si", 0.8366, 0.1755, 0.904], ["N", 0.9935, 0.9982, 0.9631], ["N", 0.5106, 0.0216, 0.5929], ["Zn", 0.7039, 0.6131, 0.6947], ["Zn", 0.3712, 0.5014, 0.6494], ["O", 0.7749, 0.8032, 0.6789], ["Si", 0.5739, 0.4695, 0.6118], ["O", 0.6867, 0.1949, 0.733], ["O", 0.1851, 0.905, 0.6875], ["N", 0.165, 0.6475, 0.9046], ["O", 0.2807, 0.1684, 0.9646], ["Zn", 0.6563, 0.0849, 0.6182], ["O", 0.1363, 0.1307, 0.9188], ["O", 0.4925, 0.5521, 0.7739], ["Zn", 0.4144, 0.6037, 0.7], ["Zn", 0.809, 0.3173, 0.8536], ["Zn", 0.9159, 0.9532, 0.7026], ["N", 0.363, 0.6855, 0.5891], ["O", 0.5207, 0.5551, 0.5912], ["O", 0.9811, 0.0158, 0.7902], ["O", 0.4588, 0.8672, 0.9227], ["Zn", 0.6299, 0.3231, 0.718], ["Zn", 0.0381, 0.5426, 0.7543], ["Zn", 0.6178, 0.5929, 0.807], ["Zn", 0.5496, 0.2504, 0.8213], ["O", 0.7044, 0.5874, 0.629], ["O", 0.515, 0.9911, 0.9666], ["Zn", 0.9749, 0.988, 0.9015], ["Si", 0.1316, 0.1499, 0.9504], ["N", 0.9752, 0.4742, 0.8425], ["N", 0.0629, 0.0701, 0.6783], ["Zn", 0.5718, 0.7647, 0.8356], ["O", 0.4929, 0.6393, 0.9057], ["O", 0.8368, 0.193, 0.9644], ["Zn", 0.867, 0.2244, 0.7146], ["O", 0.1008, 0.6226, 0.6789], ["O", 0.0164, 0.7478, 0.8161], ["N", 0.8201, 0.8255, 0.8835], ["Zn", 0.0078, 0.8349, 0.9502], ["Zn", 0.1479, 0.799, 0.6525], ["N", 0.3195, 0.975, 0.8741], ["Si", 0.8669, 0.657, 0.6191], ["O", 0.6111, 0.2006, 0.8551], ["O", 0.5897, 0.9636, 0.6502], ["N", 0.8605, 0.182, 0.8707], ["O", 0.3385, 0.2105, 0.8266], ["Zn", 0.7427, 0.5081, 0.9477], ["Zn", 0.3495, 0.6797, 0.9035], ["O", 0.8802, 0.6114, 0.8732], ["Zn", 0.2122, 0.5208, 0.604], ["O", 0.61, 0.3692, 0.5931], ["O", 0.1631, 0.8215, 0.5902], ["Zn", 0.6709, 0.0482, 0.8594], ["Si", 0.9894, 0.321, 0.9519], ["O", 0.7318, 0.6016, 0.9171], ["Zn", 0.3233, 0.9894, 0.9442], ["O", 0.053, 0.4142, 0.6285], ["Zn", 0.4985, 0.1142, 0.8909], ["O", 0.5877, 0.1414, 0.7958], ["Zn", 0.382, 0.8839, 0.8495], ["N", 0.6309, 0.8203, 0.9608], ["O", 0.8568, 0.6702, 0.9666], ["Si", 0.8229, 0.9816, 0.6005], ["Zn", 0.1559, 0.6626, 0.9435], ["Zn", 0.0202, 0.2219, 0.6093], ["O", 0.225, 0.0198, 0.6424], ["N", 0.1218, 0.2935, 0.9615], ["O", 0.4338, 0.5729, 0.8239], ["Zn", 0.4571, 0.1544, 0.5993], ["O", 0.9885, 0.9236, 0.7356], ["Zn", 0.1847, 0.826, 0.8952], ["Zn", 0.0132, 0.1929, 0.8535], ["Zn", 0.4968, 0.3272, 0.6651], ["N", 0.7434, 0.7918, 0.8189], ["N", 0.2881, 0.1379, 0.589], ["O", 0.7727, 0.0171, 0.7085], ["Zn", 0.8988, 0.2, 0.6554], ["Zn", 0.766, 0.9261, 0.7917], ["O", 0.6798, 0.4607, 0.8136], ["O", 0.0054, 0.8027, 0.9111], ["Zn", 0.2439, 0.0644, 0.8551], ["Zn", 0.6369, 0.1651, 0.9451], ["Zn", 0.7458, 0.508, 0.7733], ["Si", 0.205, 0.0465, 0.6732], ["O", 0.0181, 0.4746, 0.9633], ["Zn", 0.6341, 0.7988, 0.8875], ["N", 0.177, 0.8324, 0.9606], ["Zn", 0.1661, 0.374, 0.7363], ["O", 0.356, 0.831, 0.8124], ["O", 0.3332, 0.1963, 0.6844], ["Zn", 0.3408, 0.3824, 0.8296], ["N", 0.663, 0.4185, 0.6854], ["O", 0.1712, 0.564, 0.7862], ["O", 0.519, 0.4842, 0.9613], ["N", 0.5493, 0.5969, 0.7221], ["O", 0.9156, 0.4216, 0.5859], ["O", 0.6568, 0.3283, 0.9639], ["N", 0.8042, 0.7031, 0.7646], ["O", 0.0689, 0.7353, 0.7488], ["Si", 0.9133, 0.4127, 0.6173], ["Zn", 0.3405, 0.8466, 0.6018], ["Zn", 0.8142, 0.9689, 0.9511], ["Zn", 0.9143, 0.8059, 0.7952], ["O", 0.3109, 0.7997, 0.6403], ["Zn", 0.7179, 0.2487, 0.7699], ["O", 0.8285, 0.1246, 0.5875], ["Zn", 0.4608, 0.3041, 0.9466], ["O", 0.3496, 0.701, 0.964], ["Zn", 0.9212, 0.928, 0.6517], ["Si", 0.1024, 0.4837, 0.6887], ["N", 0.2447, 0.4585, 0.6811], ["Zn", 0.8717, 0.5695, 0.8324], ["Zn", 0.1836, 0.2643, 0.6828], ["Zn", 0.6448, 0.7362, 0.751], ["O", 0.8687, 0.4321, 0.773], ["Zn", 0.6664, 0.8965, 0.679], ["Zn", 0.5108, 0.9461, 0.79], ["O", 0.4536, 0.1535, 0.9269], ["Zn", 0.089, 0.7355, 0.7068], ["N", 0.4382, 0.3817, 0.6336], ["Zn", 0.8103, 0.4012, 0.6704], ["N", 0.1774, 0.3447, 0.59], ["O", 0.9729, 0.798, 0.6354], ["N", 0.6687, 0.8389, 0.592], ["O", 0.8282, 0.0353, 0.9158], ["Si", 0.4496, 0.8055, 0.6519], ["Zn", 0.2908, 0.2856, 0.6073], ["N", 0.62, 0.8908, 0.7677], ["Si", 0.9329, 0.7564, 0.7416], ["O", 0.7829, 0.2774, 0.6322], ["Zn", 0.9989, 0.0759, 0.7542], ["Si", 0.4903, 0.8415, 0.9523], ["N", 0.939, 0.3355, 0.683], ["O", 0.6887, 0.1712, 0.9087]]}, "structure_after_r2scan": {"lattice_angstrom": [[9.567, 5.524, 0.0], [-9.567, 5.524, 0.0], [0.0, 0.0, 50.739]], "sites_fractional": [["Ga", 0.9933, 0.4921, 0.5532], ["Ga", 0.1707, 0.8322, 0.5545], ["Ga", 0.9999, 0.9992, 0.5511], ["Ga", 0.1714, 0.3333, 0.5532], ["Ga", 0.34, 0.6705, 0.5525], ["Ga", 0.3254, 0.161, 0.553], ["Ga", 0.5031, 0.5051, 0.5517], ["Ga", 0.6697, 0.8369, 0.5532], ["Ga", 0.5091, 0.008, 0.5555], ["Ga", 0.6661, 0.3432, 0.5552], ["Ga", 0.8418, 0.6717, 0.5529], ["Ga", 0.8366, 0.1682, 0.5524], ["N", 0.1648, 0.661, 0.5417], ["N", 0.338, 0.9987, 0.5406], ["N", 0.1638, 0.1656, 0.5392], ["N", 0.3376, 0.5026, 0.5398], ["N", 0.5058, 0.8405, 0.5403], ["N", 0.4977, 0.3346, 0.5412], ["N", 0.6723, 0.67, 0.5408], ["N", 0.8331, 0.9999, 0.5393], ["N", 0.6724, 0.1779, 0.542], ["N", 0.8319, 0.501, 0.5405], ["N", 0.0067, 0.8356, 0.5401], ["N", 0.0032, 0.3323, 0.5401], ["Ga", 0.1661, 0.666, 0.5026], ["Ga", 0.3341, 0.9993, 0.5025], ["Ga", 0.1665, 0.1668, 0.5014], ["Ga", 0.3335, 0.5001, 0.5016], ["Ga", 0.5011, 0.8353, 0.5021], ["Ga", 0.4997, 0.3331, 0.5023], ["Ga", 0.6679, 0.6676, 0.502], ["Ga", 0.833, 0.9998, 0.5014], ["Ga", 0.6668, 0.1682, 0.5027], ["Ga", 0.8326, 0.4995, 0.5021], ["Ga", 0.0016, 0.8337, 0.5018], ["Ga", 0.0007, 0.3331, 0.5019], ["N", 0.0, 0.5, 0.4892], ["N", 0.1667, 0.8333, 0.4892], ["N", 0.0, 0.0, 0.4892], ["N", 0.1667, 0.3333, 0.4892], ["N", 0.3333, 0.6667, 0.4892], ["N", 0.3333, 0.1667, 0.4892], ["N", 0.5, 0.5, 0.4892], ["N", 0.6667, 0.8333, 0.4892], ["N", 0.5, 0.0, 0.4892], ["N", 0.6667, 0.3333, 0.4892], ["N", 0.8333, 0.6667, 0.4892], ["N", 0.8333, 0.1667, 0.4892], ["Ga", 0.0, 0.5, 0.4506], ["Ga", 0.1667, 0.8333, 0.4506], ["Ga", 0.0, 0.0, 0.4506], ["Ga", 0.1667, 0.3333, 0.4506], ["Ga", 0.3333, 0.6667, 0.4506], ["Ga", 0.3333, 0.1667, 0.4506], ["Ga", 0.5, 0.5, 0.4506], ["Ga", 0.6667, 0.8333, 0.4506], ["Ga", 0.5, 0.0, 0.4506], ["Ga", 0.6667, 0.3333, 0.4506], ["Ga", 0.8333, 0.6667, 0.4506], ["Ga", 0.8333, 0.1667, 0.4506], ["N", 0.1667, 0.6667, 0.438], ["N", 0.3333, 1.0, 0.438], ["N", 0.1667, 0.1667, 0.438], ["N", 0.3333, 0.5, 0.438], ["N", 0.5, 0.8333, 0.438], ["N", 0.5, 0.3333, 0.438], ["N", 0.6667, 0.6667, 0.438], ["N", 0.8333, 1.0, 0.438], ["N", 0.6667, 0.1667, 0.438], ["N", 0.8333, 0.5, 0.438], ["N", 0.0, 0.8333, 0.438], ["N", 1.0, 0.3333, 0.438], ["Ga", 0.1667, 0.6667, 0.3994], ["Ga", 0.3333, 1.0, 0.3994], ["Ga", 0.1667, 0.1667, 0.3994], ["Ga", 0.3333, 0.5, 0.3994], ["Ga", 0.5, 0.8333, 0.3994], ["Ga", 0.5, 0.3333, 0.3994], ["Ga", 0.6667, 0.6667, 0.3994], ["Ga", 0.8333, 1.0, 0.3994], ["Ga", 0.6667, 0.1667, 0.3994], ["Ga", 0.8333, 0.5, 0.3994], ["Ga", 0.0, 0.8333, 0.3994], ["Ga", 1.0, 0.3333, 0.3994], ["N", 0.0, 0.5, 0.3868], ["N", 0.1667, 0.8333, 0.3868], ["N", 0.0, 0.0, 0.3868], ["N", 0.1667, 0.3333, 0.3868], ["N", 0.3333, 0.6667, 0.3868], ["N", 0.3333, 0.1667, 0.3868], ["N", 0.5, 0.5, 0.3868], ["N", 0.6667, 0.8333, 0.3868], ["N", 0.5, 0.0, 0.3868], ["N", 0.6667, 0.3333, 0.3868], ["N", 0.8333, 0.6667, 0.3868], ["N", 0.8333, 0.1667, 0.3868], ["Ga", 0.0, 0.5, 0.3482], ["Ga", 0.1667, 0.8333, 0.3482], ["Ga", 0.0, 0.0, 0.3482], ["Ga", 0.1667, 0.3333, 0.3482], ["Ga", 0.3333, 0.6667, 0.3482], ["Ga", 0.3333, 0.1667, 0.3482], ["Ga", 0.5, 0.5, 0.3482], ["Ga", 0.6667, 0.8333, 0.3482], ["Ga", 0.5, 0.0, 0.3482], ["Ga", 0.6667, 0.3333, 0.3482], ["Ga", 0.8333, 0.6667, 0.3482], ["Ga", 0.8333, 0.1667, 0.3482], ["N", 0.1667, 0.6667, 0.3356], ["N", 0.3333, 1.0, 0.3356], ["N", 0.1667, 0.1667, 0.3356], ["N", 0.3333, 0.5, 0.3356], ["N", 0.5, 0.8333, 0.3356], ["N", 0.5, 0.3333, 0.3356], ["N", 0.6667, 0.6667, 0.3356], ["N", 0.8333, 1.0, 0.3356], ["N", 0.6667, 0.1667, 0.3356], ["N", 0.8333, 0.5, 0.3356], ["N", 0.0, 0.8333, 0.3356], ["N", 1.0, 0.3333, 0.3356], ["H", 0.3333, 1.0, 0.3155], ["H", 0.1667, 0.1667, 0.3155], ["H", 0.3333, 0.5, 0.3155], ["H", 0.5, 0.8333, 0.3155], ["H", 0.6667, 0.6667, 0.3155], ["H", 0.6667, 0.1667, 0.3155], ["H", 0.8333, 0.5, 0.3155], ["H", 0.0, 0.8333, 0.3155], ["H", 1.0, 0.3333, 0.3155], ["Ga", 0.0001, 0.498, 0.9999], ["Ga", 0.1687, 0.8327, 0.9974], ["Ga", 0.9963, 0.9969, 0.0001], ["Ga", 0.1627, 0.3297, 0.9987], ["Ga", 0.3326, 0.6669, 0.9998], ["Ga", 0.3233, 0.1649, 0.0014], ["Ga", 0.5016, 0.4986, 0.9974], ["Ga", 0.6597, 0.8272, 0.9986], ["Ga", 0.5, 0.9994, 0.0033], ["Ga", 0.6652, 0.3325, 0.0005], ["Ga", 0.8368, 0.6688, 0.0015], ["Ga", 0.8323, 0.1672, 0.0015], ["N", 0.1652, 0.665, 0.012], ["N", 0.3321, 0.0014, 0.0123], ["N", 0.1604, 0.1658, 0.0137], ["N", 0.3332, 0.498, 0.0105], ["N", 0.4977, 0.8307, 0.0138], ["N", 0.4962, 0.3309, 0.0119], ["N", 0.6646, 0.6642, 0.0121], ["N", 0.8272, 0.9963, 0.0121], ["N", 0.6667, 0.168, 0.0133], ["N", 0.8334, 0.4973, 0.0125], ["N", 0.0044, 0.8353, 0.0131], ["N", 0.9998, 0.3332, 0.0132], ["Ga", 0.1665, 0.6669, 0.0507], ["Ga", 0.3319, 0.9997, 0.0511], ["Ga", 0.1652, 0.1667, 0.0516], ["Ga", 0.3335, 0.4995, 0.0501], ["Ga", 0.5001, 0.8323, 0.0517], ["Ga", 0.4995, 0.3336, 0.0508], ["Ga", 0.6659, 0.6664, 0.0507], ["Ga", 0.8323, 0.9989, 0.0509], ["Ga", 0.6672, 0.1675, 0.0517], ["Ga", 0.8339, 0.4997, 0.0512], ["Ga", 0.0015, 0.8342, 0.0511], ["Ga", 0.0007, 0.3338, 0.0513], ["N", 0.0, 0.5, 0.0638], ["N", 0.1667, 0.8333, 0.0638], ["N", 0.0, 0.0, 0.0638], ["N", 0.1667, 0.3333, 0.0638], ["N", 0.3333, 0.6667, 0.0638], ["N", 0.3333, 0.1667, 0.0638], ["N", 0.5, 0.5, 0.0638], ["N", 0.6667, 0.8333, 0.0638], ["N", 0.5, 0.0, 0.0638], ["N", 0.6667, 0.3333, 0.0638], ["N", 0.8333, 0.6667, 0.0638], ["N", 0.8333, 0.1667, 0.0638], ["Ga", 0.0, 0.5, 0.1024], ["Ga", 0.1667, 0.8333, 0.1024], ["Ga", 0.0, 0.0, 0.1024], ["Ga", 0.1667, 0.3333, 0.1024], ["Ga", 0.3333, 0.6667, 0.1024], ["Ga", 0.3333, 0.1667, 0.1024], ["Ga", 0.5, 0.5, 0.1024], ["Ga", 0.6667, 0.8333, 0.1024], ["Ga", 0.5, 0.0, 0.1024], ["Ga", 0.6667, 0.3333, 0.1024], ["Ga", 0.8333, 0.6667, 0.1024], ["Ga", 0.8333, 0.1667, 0.1024], ["N", 0.1667, 0.6667, 0.115], ["N", 0.3333, 1.0, 0.115], ["N", 0.1667, 0.1667, 0.115], ["N", 0.3333, 0.5, 0.115], ["N", 0.5, 0.8333, 0.115], ["N", 0.5, 0.3333, 0.115], ["N", 0.6667, 0.6667, 0.115], ["N", 0.8333, 1.0, 0.115], ["N", 0.6667, 0.1667, 0.115], ["N", 0.8333, 0.5, 0.115], ["N", 0.0, 0.8333, 0.115], ["N", 1.0, 0.3333, 0.115], ["Ga", 0.1667, 0.6667, 0.1536], ["Ga", 0.3333, 1.0, 0.1536], ["Ga", 0.1667, 0.1667, 0.1536], ["Ga", 0.3333, 0.5, 0.1536], ["Ga", 0.5, 0.8333, 0.1536], ["Ga", 0.5, 0.3333, 0.1536], ["Ga", 0.6667, 0.6667, 0.1536], ["Ga", 0.8333, 1.0, 0.1536], ["Ga", 0.6667, 0.1667, 0.1536], ["Ga", 0.8333, 0.5, 0.1536], ["Ga", 0.0, 0.8333, 0.1536], ["Ga", 1.0, 0.3333, 0.1536], ["N", 0.0, 0.5, 0.1662], ["N", 0.1667, 0.8333, 0.1662], ["N", 0.0, 0.0, 0.1662], ["N", 0.1667, 0.3333, 0.1662], ["N", 0.3333, 0.6667, 0.1662], ["N", 0.3333, 0.1667, 0.1662], ["N", 0.5, 0.5, 0.1662], ["N", 0.6667, 0.8333, 0.1662], ["N", 0.5, 0.0, 0.1662], ["N", 0.6667, 0.3333, 0.1662], ["N", 0.8333, 0.6667, 0.1662], ["N", 0.8333, 0.1667, 0.1662], ["Ga", 0.0, 0.5, 0.2047], ["Ga", 0.1667, 0.8333, 0.2047], ["Ga", 0.0, 0.0, 0.2047], ["Ga", 0.1667, 0.3333, 0.2047], ["Ga", 0.3333, 0.6667, 0.2047], ["Ga", 0.3333, 0.1667, 0.2047], ["Ga", 0.5, 0.5, 0.2047], ["Ga", 0.6667, 0.8333, 0.2047], ["Ga", 0.5, 0.0, 0.2047], ["Ga", 0.6667, 0.3333, 0.2047], ["Ga", 0.8333, 0.6667, 0.2047], ["Ga", 0.8333, 0.1667, 0.2047], ["N", 0.1667, 0.6667, 0.2174], ["N", 0.3333, 1.0, 0.2174], ["N", 0.1667, 0.1667, 0.2174], ["N", 0.3333, 0.5, 0.2174], ["N", 0.5, 0.8333, 0.2174], ["N", 0.5, 0.3333, 0.2174], ["N", 0.6667, 0.6667, 0.2174], ["N", 0.8333, 1.0, 0.2174], ["N", 0.6667, 0.1667, 0.2174], ["N", 0.8333, 0.5, 0.2174], ["N", 0.0, 0.8333, 0.2174], ["N", 1.0, 0.3333, 0.2174], ["H", 0.3333, 1.0, 0.2375], ["H", 0.1667, 0.1667, 0.2375], ["H", 0.3333, 0.5, 0.2375], ["H", 0.5, 0.8333, 0.2375], ["H", 0.6667, 0.6667, 0.2375], ["H", 0.6667, 0.1667, 0.2375], ["H", 0.8333, 0.5, 0.2375], ["H", 0.0, 0.8333, 0.2375], ["H", 1.0, 0.3333, 0.2375], ["Zn", 0.1471, 0.9726, 0.6056], ["O", 0.9636, 0.3089, 0.92], ["N", 0.8962, 0.0528, 0.6319], ["Si", 0.4918, 0.4703, 0.7477], ["Zn", 0.1665, 0.7733, 0.7979], ["Zn", 0.0798, 0.4516, 0.8122], ["O", 0.9242, 0.6711, 0.7203], ["Zn", 0.596, 0.6525, 0.9372], ["O", 0.4758, 0.7755, 0.685], ["O", 0.9688, 0.9757, 0.5878], ["O", 0.1341, 0.5108, 0.7233], ["Zn", 0.3768, 0.6269, 0.793], ["O", 0.0022, 0.2321, 0.7479], ["Si", 0.5248, 0.7007, 0.6035], ["Zn", 0.6744, 0.0115, 0.7398], ["O", 0.3279, 0.3607, 0.7432], ["O", 0.1471, 0.321, 0.8256], ["N", 0.4961, 0.6849, 0.6364], ["Zn", 0.0602, 0.5623, 0.8743], ["Zn", 0.1424, 0.1454, 0.8133], ["O", 0.9338, 0.5532, 0.6302], ["N", 0.5453, 0.8745, 0.8625], ["O", 0.5885, 0.3954, 0.7521], ["Si", 0.8597, 0.7018, 0.8956], ["Zn", 0.8959, 0.8773, 0.8481], ["O", 0.878, 0.6715, 0.5878], ["O", 0.0726, 0.0632, 0.8506], ["Si", 0.8369, 0.18, 0.9031], ["N", 0.9959, 0.0009, 0.9624], ["N", 0.5238, 0.0244, 0.5933], ["Zn", 0.7231, 0.6146, 0.6983], ["Zn", 0.3863, 0.4996, 0.6508], ["O", 0.8017, 0.804, 0.6821], ["Si", 0.5883, 0.4697, 0.612], ["O", 0.708, 0.2017, 0.7349], ["O", 0.204, 0.9036, 0.6862], ["N", 0.1783, 0.6525, 0.9031], ["O", 0.2837, 0.1702, 0.9644], ["Zn", 0.667, 0.0858, 0.6194], ["O", 0.1401, 0.1367, 0.9187], ["O", 0.5056, 0.5617, 0.7757], ["Zn", 0.4279, 0.5991, 0.7022], ["Zn", 0.8201, 0.3373, 0.8541], ["Zn", 0.9412, 0.9575, 0.7052], ["N", 0.3737, 0.6828, 0.5894], ["O", 0.5319, 0.554, 0.5916], ["O", 0.9909, 0.0267, 0.7916], ["O", 0.4675, 0.875, 0.9226], ["Zn", 0.6469, 0.3281, 0.7206], ["Zn", 0.0498, 0.549, 0.7539], ["Zn", 0.6269, 0.6024, 0.8084], ["Zn", 0.5575, 0.2647, 0.822], ["O", 0.7205, 0.5886, 0.6286], ["O", 0.5163, 0.9937, 0.9666], ["Zn", 0.9839, 0.994, 0.9012], ["Si", 0.1353, 0.1533, 0.9503], ["N", 0.9893, 0.4857, 0.8403], ["N", 0.0841, 0.073, 0.6799], ["Zn", 0.5933, 0.7754, 0.8394], ["O", 0.5136, 0.6589, 0.9047], ["O", 0.8403, 0.1923, 0.9641], ["Zn", 0.8936, 0.2266, 0.7172], ["O", 0.1153, 0.611, 0.6773], ["O", 0.0316, 0.778, 0.8207], ["N", 0.8324, 0.8324, 0.8839], ["Zn", 0.0095, 0.8361, 0.9497], ["Zn", 0.1724, 0.8137, 0.6489], ["N", 0.3262, 0.9785, 0.8722], ["Si", 0.883, 0.6592, 0.6187], ["O", 0.6203, 0.218, 0.8554], ["O", 0.6125, 0.9627, 0.6514], ["N", 0.8643, 0.1938, 0.87], ["O", 0.3498, 0.2255, 0.827], ["Zn", 0.746, 0.5088, 0.9472], ["Zn", 0.3644, 0.6895, 0.9022], ["O", 0.8866, 0.612, 0.8733], ["Zn", 0.2217, 0.5191, 0.605], ["O", 0.6214, 0.37, 0.5927], ["O", 0.1786, 0.8247, 0.5908], ["Zn", 0.672, 0.0651, 0.8575], ["Si", 0.9922, 0.3221, 0.9517], ["O", 0.7368, 0.602, 0.9166], ["Zn", 0.324, 0.9909, 0.9439], ["O", 0.062, 0.4092, 0.6291], ["Zn", 0.502, 0.1189, 0.8901], ["O", 0.5969, 0.148, 0.7975], ["Zn", 0.3833, 0.8785, 0.8481], ["N", 0.6358, 0.8251, 0.9605], ["O", 0.8556, 0.6726, 0.9662], ["Si", 0.8333, 0.9802, 0.601], ["Zn", 0.1607, 0.6656, 0.9419], ["Zn", 0.0322, 0.2211, 0.6096], ["O", 0.2424, 0.0272, 0.6422], ["N", 0.1257, 0.2967, 0.9614], ["O", 0.4491, 0.5891, 0.8259], ["Zn", 0.4594, 0.1479, 0.6009], ["O", 0.0264, 0.9313, 0.7377], ["Zn", 0.1916, 0.831, 0.8942], ["Zn", 0.0241, 0.214, 0.8538], ["Zn", 0.5206, 0.3355, 0.6662], ["N", 0.7557, 0.8024, 0.8204], ["N", 0.297, 0.1408, 0.5892], ["O", 0.7936, 0.015, 0.7118], ["Zn", 0.9163, 0.1976, 0.6562], ["Zn", 0.7768, 0.9404, 0.7938], ["O", 0.6945, 0.4737, 0.8144], ["O", 0.0127, 0.8002, 0.9113], ["Zn", 0.2524, 0.0754, 0.8551], ["Zn", 0.6352, 0.1644, 0.9444], ["Zn", 0.7601, 0.5177, 0.775], ["Si", 0.2259, 0.0505, 0.6736], ["O", 0.0182, 0.4752, 0.9626], ["Zn", 0.6578, 0.8358, 0.8907], ["N", 0.1788, 0.8323, 0.9601], ["Zn", 0.1829, 0.4007, 0.7491], ["O", 0.3489, 0.8136, 0.8094], ["O", 0.3567, 0.1964, 0.6852], ["Zn", 0.3498, 0.3975, 0.8305], ["N", 0.6861, 0.4242, 0.6876], ["O", 0.1878, 0.5262, 0.7801], ["O", 0.5221, 0.4872, 0.9607], ["N", 0.57, 0.6025, 0.7241], ["O", 0.9242, 0.4175, 0.5866], ["O", 0.6591, 0.3288, 0.9635], ["N", 0.8222, 0.7156, 0.7662], ["O", 0.0906, 0.7467, 0.7615], ["Si", 0.9242, 0.4121, 0.6182], ["Zn", 0.3572, 0.8459, 0.6021], ["Zn", 0.8179, 0.9795, 0.9506], ["Zn", 0.9184, 0.8161, 0.7979], ["O", 0.3349, 0.806, 0.6411], ["Zn", 0.7325, 0.256, 0.772], ["O", 0.8389, 0.124, 0.5883], ["Zn", 0.4637, 0.3059, 0.9464], ["O", 0.3533, 0.7041, 0.9635], ["Zn", 0.9411, 0.9326, 0.6533], ["Si", 0.1196, 0.4789, 0.6903], ["N", 0.2632, 0.4575, 0.6825], ["Zn", 0.8877, 0.5882, 0.8333], ["Zn", 0.2093, 0.2666, 0.6878], ["Zn", 0.6614, 0.7436, 0.753], ["O", 0.8836, 0.4407, 0.774], ["Zn", 0.6861, 0.8944, 0.6822], ["Zn", 0.5186, 0.9534, 0.7912], ["O", 0.4527, 0.1544, 0.9262], ["Zn", 0.0842, 0.7265, 0.6998], ["N", 0.4559, 0.3812, 0.6342], ["Zn", 0.8268, 0.3927, 0.6735], ["N", 0.1881, 0.3458, 0.5899], ["O", 0.9891, 0.8027, 0.6347], ["N", 0.6781, 0.8384, 0.5921], ["O", 0.8177, 0.0318, 0.9139], ["Si", 0.4707, 0.8061, 0.6531], ["Zn", 0.3035, 0.2901, 0.6082], ["N", 0.6267, 0.8933, 0.7696], ["Si", 0.9659, 0.7678, 0.7469], ["O", 0.7937, 0.2793, 0.6337], ["Zn", 0.0242, 0.0819, 0.755], ["Si", 0.4944, 0.8451, 0.9521], ["N", 0.9565, 0.3282, 0.6845], ["O", 0.6929, 0.1825, 0.9084]]}, "definitions": "The barrier for holes is the channel's valence edge less the insulator's, and that for electrons is the insulator's conduction edge less the channel's. By our own rule, the glass's valence edge passes over one filled level for every 20 anions, which in oxides usually puts it 0.2 to 0.7 eV under the highest, and with nitrogen can put it further. Its conduction edge passes over up to as many empty levels that are spread over fewer than ten atoms.", "run_times": ["r²SCAN and HSE06 on the channel's crystal (4 atoms): 11 s on 16 vCPUs (Intel Xeon).", "melt, quench and vibrations of the glass with PET-MAD, 6 runs (143 atoms): 1,059 to 3,430 s each on 4 vCPUs (AMD EPYC, Intel Xeon).", "r²SCAN relaxation of the glass in the DFT code, 6 runs (143 atoms): 361 to 1,495 s each on 16 vCPUs (Intel Xeon).", "levels of the glass in the DFT code, once with HSE06 and twice with dielectric-dependent PBE0, 6 runs (143 atoms): 1,026 to 1,611 s each on 16 vCPUs (Intel Xeon).", "melt and quench of the insulator on the channel with PET-MAD, 10 runs (329 atoms): 772 to 2,306 s each on 16 vCPUs (AMD EPYC, Intel Xeon).", "r²SCAN relaxation of the stack in the DFT code, 10 runs (419 atoms): 436 to 1,204 s each on 16 vCPUs (Intel Xeon)."]}